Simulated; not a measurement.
{"series": "Loss of a proton from Sr(II) with 1 × L, at a net charge of −1", "what_changes": "the ligand L", "about": "These values are gathered from the members' own records, and the series may have further members that aren't given here. A pair of members is compared in the methods that have both. The methods disagree on it if two put it in opposite orders, each by more than any stated margin, and it's otherwise too close to tell if one is within that margin. Signs are counted likewise. A percentage is null where the mean size is within the margin. Agreement between methods doesn't show that they're right.", "quantities": [{"quantity": "pKa, with 12 outer waters", "methods_and_checks": ["Single points in def2-TZVPD and SMD water, with any CCSD(T) in a local approximation (DLPNO) and near its basis limit, on B3LYP-D4's structures and vibrations of the lowest forms that a learned potential proposed, at 25 °C. Any CCSD(T) has ωB97M-V's outer waters. All methods share their arrangements, which scatter by about 6 kJ/mol a solute, so small differences between members may be chance. Against 183 pKa values of complexes and oxoacids that were measured, or follow from measured constants, ωB97M-V's values with 12 outer waters were 1.6 powers of ten off on average (26% of their mean size), with a mean error of −0.3. The other methods' average misses were: PBE0-D3(BJ) 2.2, r²SCAN-D4 2.6, CCSD(T) 2.1 (on 81). Between like-charged cases that differ only in the ion or the ligand, the 1548 changes were off by 55% of their measured mean size, and 90% of the 1221 of a power of ten or more had the right sign. Within one oxidation state, the 563 changes were off by 80% of their measured mean size, and 85% of the 362 of a power of ten or more had the right sign. The check of ωB97M-V, whose marks were 2 powers of ten, 50% and 85%, was missed. "], "members": [{"member": "1-hydroxyethane-1,1-diphosphonate", "note": "[Sr(C₂H₅O₇P₂)(H₂O)₇]⁻ ⇌ [Sr(C₂H₄O₇P₂)(H₂O)₅]²⁻ + 2 H₂O + H⁺.", "ωB97M-V": 3.6, "PBE0-D3(BJ)": 2.5, "r²SCAN-D4": 1.7}, {"member": "citrate", "note": "[Sr(C₆H₅O₇)(H₂O)₅]⁻ ⇌ [Sr(C₆H₅O₇)(OH)(H₂O)₄]²⁻ + H⁺.", "ωB97M-V": 15.8, "PBE0-D3(BJ)": 14.9, "r²SCAN-D4": 13.4}], "agreement": {"margin": 0.5, "all methods": {"on_each_member's_sign": {"agree": 2, "disagree": 0}, "on_each_pair's_order": {"agree": 1, "disagree": 0}}, "PBE0-D3(BJ) against ωB97M-V": {"on_each_member's_sign": {"agree": 2, "disagree": 0}, "on_each_pair's_order": {"agree": 1, "disagree": 0}, "mean_difference": -1.0, "mean_absolute_difference_as_percent_of_the_mean_size": 10.3, "mean_absolute_difference_in_changes_between_members_as_percent_of_their_mean_size": 1.6}, "r²SCAN-D4 against ωB97M-V": {"on_each_member's_sign": {"agree": 2, "disagree": 0}, "on_each_pair's_order": {"agree": 1, "disagree": 0}, "mean_difference": -2.15, "mean_absolute_difference_as_percent_of_the_mean_size": 22.2, "mean_absolute_difference_in_changes_between_members_as_percent_of_their_mean_size": 4.1}}}, {"quantity": "pKa, with no outer waters", "methods_and_checks": ["Single points in def2-TZVPD and SMD water, with any CCSD(T) in a local approximation (DLPNO) and near its basis limit, on B3LYP-D4's structures and vibrations of the lowest forms that a learned potential proposed, at 25 °C. Each species' form was chosen by ωB97M-V, allowing for outer waters, and so needn't be its lowest without them, or in another method. Against 184 pKa values of complexes and oxoacids that were measured, or follow from measured constants, ωB97M-V's values with no outer waters were 3.7 powers of ten off on average (61% of their mean size), with a mean error of −1.6. The other methods' average misses were: PBE0-D3(BJ) 3.7, r²SCAN-D4 3.6, LC-ωPBE-D3(BJ) 3.8, CCSD(T) 4.3 (on 98). Between like-charged cases that differ only in the ion or the ligand, the 1583 changes were off by 91% of their measured mean size, and 87% of the 1256 of a power of ten or more had the right sign. Within one oxidation state, the 564 changes were off by 118% of their measured mean size, and 85% of the 363 of a power of ten or more had the right sign. The check of ωB97M-V, whose marks were 2 powers of ten, 50% and 85%, was missed. "], "members": [{"member": "1-hydroxyethane-1,1-diphosphonate", "note": "[Sr(C₂H₅O₇P₂)(H₂O)₇]⁻ ⇌ [Sr(C₂H₄O₇P₂)(H₂O)₅]²⁻ + 2 H₂O + H⁺.", "ωB97M-V": 9.4, "PBE0-D3(BJ)": 14.2, "r²SCAN-D4": 13.1, "LC-ωPBE-D3(BJ)": 11.8}, {"member": "citrate", "note": "[Sr(C₆H₅O₇)(H₂O)₅]⁻ ⇌ [Sr(C₆H₅O₇)(OH)(H₂O)₄]²⁻ + H⁺.", "ωB97M-V": 17.8, "PBE0-D3(BJ)": 19.4, "r²SCAN-D4": 17.5, "LC-ωPBE-D3(BJ)": 20.7}], "agreement": {"margin": 0.5, "all methods": {"on_each_member's_sign": {"agree": 2, "disagree": 0}, "on_each_pair's_order": {"agree": 1, "disagree": 0}}, "PBE0-D3(BJ) against ωB97M-V": {"on_each_member's_sign": {"agree": 2, "disagree": 0}, "on_each_pair's_order": {"agree": 1, "disagree": 0}, "mean_difference": 3.2, "mean_absolute_difference_as_percent_of_the_mean_size": 23.5, "mean_absolute_difference_in_changes_between_members_as_percent_of_their_mean_size": 38.1}, "r²SCAN-D4 against ωB97M-V": {"on_each_member's_sign": {"agree": 2, "disagree": 0}, "on_each_pair's_order": {"agree": 1, "disagree": 0}, "mean_difference": 1.7, "mean_absolute_difference_as_percent_of_the_mean_size": 14.7, "mean_absolute_difference_in_changes_between_members_as_percent_of_their_mean_size": 47.6}, "LC-ωPBE-D3(BJ) against ωB97M-V": {"on_each_member's_sign": {"agree": 2, "disagree": 0}, "on_each_pair's_order": {"agree": 1, "disagree": 0}, "mean_difference": 2.65, "mean_absolute_difference_as_percent_of_the_mean_size": 19.5, "mean_absolute_difference_in_changes_between_members_as_percent_of_their_mean_size": 6.0}}}]}